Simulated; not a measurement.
{"fragment": "Ru(Me-amd)2(CO)2", "formula": "RuC10H18N4O2", "abbreviations": {"Me-amd": "N,N'-dimethylacetamidinate, C4H9N2"}, "face": "CsCl-type RuSi(110)", "about": "Part of a network of reactions for the thermal atomic layer deposition of RuSi on itself. The slab was cut from the crystal at rev-vdW-DF2's lattice (a = 2.931 Å), and is 6.3 Å thick, with its lowest 50% of atoms held and Ru and Si outermost. In rev-vdW-DF2 it had the lowest surface energy of 8 endings of 5 low-index faces that aren't polar, each in its smallest cell, at chemical potentials midway between those of the film's equilibria with its two neighbouring solids. In rev-vdW-DF2's tests of this slab with Cl, CO and an adatom, a finer k-mesh than the energies' moved an energy of adsorption by up to 0.03 eV (1.5%), a wider cell (where the site was the same) by 0.02 eV (1.1%), and more held layers by 0.04 eV (2.2%), where the percentages are of those energies' mean size. The film is taken to be this form of the crystal, though it may grow in another, or be amorphous.", "method": "Plane-wave PAW DFT. rev-vdW-DF2 made the structures and vibrations, from starts that learned potentials proposed, and r²SCAN+rVV10, optB88-vdW and RPBE are single points on those structures. optB88-vdW is close kin to rev-vdW-DF2, so their agreement shows little, and RPBE has no dispersion, so it binds large fragments too weakly. A star marks what is adsorbed. Each fragment is alone in its cell on a clean face, where a film that grows is crowded and rough. Energies are electronic, with no zero-point energy unless they say so. The slab is Ru56Si56, with its lowest 56 atoms held, in a cell of 1.70 nm² by 27.5 Å, with a dipole correction. Its k-mesh is 2×2 shifted for structures and 3×3 for energies, which are extrapolated from a Gaussian smearing of 0.2 eV. Each energy had a search for lower electronic states. rev-vdW-DF2's also tested for a magnet, and the other methods have spin only where it found one. Free molecules and solids were relaxed in rev-vdW-DF2 too, in cells and meshes of their own, and each method has one cutoff for them and the slab. Atoms count as bonded within 1.22 times the sum of their covalent radii plus 0.1 Å, and hollows of different stacking aren't told apart. Wavenumbers are with the slab held still, so by the reduced mass the stretch of a bond to one of its atoms is too low, by up to about half where that atom is much the lighter.", "search": "The learned potential PET-MAD relaxed 112 starts, which were made by bringing the free molecule down onto the face, so a form that lies behind a barrier isn't among them. It then tried 96 changes to the lowest. Another learned potential relaxed 144 more starts. DFT relaxed 5 of the proposed structures. Its state came from none of those searches' starts, but from a second search or a saddle's descent. Its metal stayed off the slab. ", "known_errors": ["Against 9 binding energies of H, O and small molecules on Ru, Rh and Ir, derived from measurements, the mean absolute error was 0.33 eV (29% of the mean size) in rev-vdW-DF2, 0.49 (43%) in r²SCAN+rVV10, 0.33 (29%) in optB88-vdW and 0.29 (25%) in RPBE. In rev-vdW-DF2, all of them were too strong. RPBE's error is mostly that of NH₃ and two alkanes, which it binds too weakly or not at all. In rev-vdW-DF2, 7 differences between them of over 0.2 eV (0.61 on average) were 25% off, and 100% had the right sign. So rev-vdW-DF2 missed our pass mark (0.2 eV and 25%, with differences under 50% off and 85% right in sign). Trends between faces are barely tested. No measured case had a halogen, a precursor or a large ligand, or was on Mo or a compound.", "In all 26 whole reactions that were checked against tabulated enthalpies (of metal halides, carbonyls and RuO₄), all four methods put the way from the gaseous precursor to the film too far uphill, by a mean 1.6 to 1.9 eV a molecule (47% to 57% of the mean size). Their spread doesn't show this error, and how it's shared among the steps is unknown.", "A random 75 early fragments were searched again, about three times as hard and from another seed. In rev-vdW-DF2 that found a state over 0.1 eV lower (3% of a mean formation energy) in 6 of them, by at most 0.8 eV. The larger ones among them had had about 50 to 65 starts on PET-MAD, where later ones have 112."], "adsorption_energy_eV": {"reaction": "Ru(Me-amd)2(CO)2(g) → Ru(Me-amd)2(CO)2*", "rev-vdW-DF2": -1.29, "r²SCAN+rVV10": -1.52, "optB88-vdW": -1.38, "RPBE": 1.22, "range": "2.74 eV, 203% of their mean size (0.23 eV without RPBE)", "signs": "differ, but only by RPBE's"}, "formation_energy_eV": {"reaction": "Ru(solid) + 10 CH4(g) + 4 NH3(g) + 2 H2O(g) → Ru(Me-amd)2(CO)2* + 19 H2(g)", "rev-vdW-DF2": 11.85, "r²SCAN+rVV10": 13.41, "optB88-vdW": 11.3, "RPBE": 16.46, "range": "5.16 eV, 39% of their mean size (2.11 eV without RPBE)", "signs": "agree"}, "desorption": {"about": "Whole, by detailed balance with an ideal gas, assuming that every collision sticks with no barrier, on 15 sites a nm². It may react sooner. The adsorbate's atoms vibrate harmonically on a rigid slab, with imaginary modes and those under 50 cm⁻¹ raised to that, which understates the entropy of what is loosely bound.", "°C": [200, 300, 400], "rev-vdW-DF2_zero_point_change_on_adsorbing_eV": 0.06, "free_energy_of_adsorption_at_10_Pa_eV": {"rev-vdW-DF2": [0.51, 0.88, 1.24], "r²SCAN+rVV10": [0.29, 0.66, 1.02], "optB88-vdW": [0.42, 0.79, 1.15]}, "log10_rate_constant_per_s": {"rev-vdW-DF2": [9.1, 11.3, 12.9], "r²SCAN+rVV10": [6.7, 9.4, 11.2], "optB88-vdW": [8.1, 10.5, 12.2], "range": [2.4, 1.9, 1.7]}, "unbound_at_this_structure_or_too_weakly_bound_for_a_rate_in": ["RPBE"]}, "in_rev-vdW-DF2": {"bonded": "Ru to 1 Ru; N to 1 Ru; C to 1 Ru", "bonds_to_the_slab_Å": {"Ru1–Ru(s)": [3.03], "N27–Ru(s)": [2.29], "C32–Ru(s)": [1.97]}, "own_bonds_Å": {"Ru1–N6": 2.09, "C2–N6": 1.44, "N6–C7": 1.34, "C7–C8": 1.5, "Ru1–N12": 2.12, "C7–N12": 1.32, "N12–C13": 1.44, "Ru1–N21": 2.15, "C17–N21": 1.45, "N21–C22": 1.3, "C22–C23": 1.49, "Ru1–N27": 2.17, "C22–N27": 1.41, "N27–C28": 1.48, "Ru1–C32": 2.13, "C32–O33": 1.19, "Ru1–C34": 1.86, "C34–O35": 1.16}, "bader_charge_e": -0.21, "bader_charges_e": {"Ru1": 1.08, "C2": 0.38, "N6": -1.11, "C7": 1.05, "C8": 0.02, "N12": -1.11, "C13": 0.37, "C17": 0.34, "N21": -1.15, "C22": 0.96, "C23": -0.01, "N27": -1.0, "C28": 0.3, "C32": 0.71, "O33": -1.13, "C34": 0.88, "O35": -1.14}, "work_function_eV": {"clean": 5.13, "with_it": 3.7}, "d_band_centre_of_the_bonded_atoms_when_clean_eV": -1.32, "largest_move_of_a_slab_atom_Å": 0.29, "wavenumbers_cm-1": "25 38 47 62 66 70 81 86 91 96 103 118 122 127 136 151 167 169 185 196 208 239 251 257 283 284 297 304 329 337 348 364 381 397 465 475 501 533 542 553 558 566 575 592 612 778 785 928 936 989 1007 1010 1057 1078 1088 1090 1100 1103 1108 1128 1131 1136 1195 1265 1342 1348 1381 1384 1389 1396 1406 1414 1417 1422 1423 1427 1429 1433 1441 1446 1451 1455 1510 1578 1602 1723 1924 2885 2901 2903 2904 2918 2941 2955 2959 2968 2969 2971 2984 3001 3006 3007 3037 3039 3059", "poses_and_their_eV_above_it_on_the_structures_mesh": [["Ru to 1 Ru; N to 1 Ru; C to 1 Ru", 0.0], ["no bond to the slab", 0.31], ["no bond to the slab", 0.37], ["no bond to the slab", 0.39]], "structure_Å": "Ru1 0.00 0.00 2.92; C2 1.14 0.89 5.88; H3 2.23 0.73 5.86; H4 0.96 1.95 5.64; H5 0.80 0.72 6.92; N6 0.46 0.02 4.96; C7 -0.49 -0.86 5.30; C8 -0.77 -1.32 6.71; H9 -1.54 -2.09 6.73; H10 0.14 -1.73 7.17; H11 -1.11 -0.48 7.33; N12 -1.13 -1.25 4.21; C13 -1.97 -2.40 4.03; H14 -2.89 -2.13 3.49; H15 -2.26 -2.86 4.99; H16 -1.45 -3.17 3.43; C17 -1.74 2.72 3.94; H18 -1.42 3.08 4.93; H19 -2.58 2.04 4.06; H20 -2.07 3.59 3.34; N21 -0.66 2.02 3.27; C22 0.45 2.57 2.90; C23 0.84 3.98 3.22; H24 0.88 4.13 4.31; H25 1.81 4.25 2.78; H26 0.09 4.68 2.82; N27 1.29 1.63 2.28; C28 2.66 1.65 2.83; H29 3.19 0.74 2.50; H30 2.64 1.66 3.93; H31 3.23 2.52 2.47; C32 -1.89 0.08 1.94; O33 -2.89 0.14 2.58; C34 0.94 -1.60 2.78; O35 1.50 -2.60 2.95; Ru(s) -1.15 0.01 0.12; Ru(s) 1.22 1.78 -0.01"}, "run_times": ["a search for a fragment's poses with the learned potential PET-MAD (147 atoms): 1,871 s on 16 vCPUs (AMD EPYC).", "relaxations with a learned potential, and not DFT (147 atoms): 84 s on one shared H100.", "rev-vdW-DF2 relaxation of a slab, 6 runs (112 to 147 atoms): 51 to 4,741 s each on 16 vCPUs (AMD EPYC, Intel Xeon).", "rev-vdW-DF2 single point on a slab, with a search for lower electronic states, 3 runs (112 to 147 atoms): 35 to 707 s each on 16 vCPUs (AMD EPYC).", "r²SCAN+rVV10 single point on a slab, with a search for lower electronic states, 2 runs (112 to 147 atoms): 280 to 409 s each on 16 vCPUs (AMD EPYC).", "optB88-vdW single point on a slab, with a search for lower electronic states, 2 runs (112 to 147 atoms): 97 to 166 s each on 16 vCPUs (AMD EPYC, Intel Xeon).", "RPBE single point on a slab, with a search for lower electronic states, 2 runs (112 to 147 atoms): 56 to 177 s each on 16 vCPUs (AMD EPYC, Intel Xeon).", "rev-vdW-DF2 force constants of an adsorbate by finite differences in the DFT code, 6 runs (147 atoms): 1,462 to 4,589 s each on 16 vCPUs (AMD EPYC, Intel Xeon)."]}